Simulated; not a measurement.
{"molecule": "Se(OMe)2", "what": "The cross section and rate for the ionisation of dimethoxoselenium by electrons, with its polarisability, in the gas", "formula": "C2H6O2Se", "ligands": {"OMe": "methoxo"}, "about": "Each species is calculated as one molecule in vacuum, in its lowest form found. Molecules are chosen to fill series, and some have never been made.", "series": ["The ions of M(OMe)2, in the gas", "The ions of Se(OMe)X, in the gas", "The ions of SeX2, in the gas", "The ions of SeH₂₋ₙ(OMe)ₙ, in the gas", "The ions of SeCl₂₋ₙ(OMe)ₙ, in the gas", "The ions of Se(OH)₂₋ₙ(OMe)ₙ, in the gas"], "method": {"structure": "The lowest form found of the neutral, a singlet, from starts that the learned potential OrbMol-v2 proposed. It was relaxed in ωB97X-D3(BJ), in PySCF.", "cross_section": "The binary-encounter-Bethe (BEB) model of Kim and Rudd (Phys. Rev. A 50, 3954), a formula with no fitted constant, on the binding and kinetic energies of Hartree–Fock orbitals from PySCF 2.15.1. Those are in def2-TZVP. The level with the largest share (95%) of the orbital that ωB97X-D3(BJ)'s ion lacks is moved to ωB97M-V's vertical ionisation energy, as is any that lies above that, and the others keep Hartree–Fock's energies, which are often too deep. The rates depend strongly on those levels, so they're rougher than the peak. It's the total over all the ions that a collision gives, but leaves out excitation followed by autoionisation. Orbitals of like energies are listed together. Atoms beyond Ne have that basis uncontracted, and SBKJC core potentials, after Huo and Kim (Chem. Phys. Lett. 319, 576). Ionisation from those cores is left out.", "on_G₀W₀'s_levels": "The same sum, on ωB97X-D3(BJ)'s orbitals in that basis, with their binding energies from PySCF's G₀W₀ (density-fitted, by analytic continuation), and with no level moved. Each estimates a band of the photoelectron spectrum, without spin–orbit coupling, though beyond about 20 eV a real band often breaks up into satellites. Levels that DFT puts deeper than 40 eV only keep DFT's energies, and are marked so. A level's make-up is Löwdin's, in the free atoms' orbitals.", "dipole_and_polarisability": "ωB97M-V without its VV10 term, in PySCF, with all electrons in x2c-TZVPPall and diffuse functions. The polarisability is the electronic part alone, from the dipole in small static fields."}, "checks_against_measurements": ["On 13 measured peak cross sections of main-group molecules (etchants, CO2 and halides of Si, Ga, Ge and Sn), BEB on Hartree–Fock's levels is off by a mean of 1.54 Å² (20.6%), and it misses the limits that were set beforehand (20% in values, 50% in their differences, and 85% of those with the right sign). Its mean signed error is -9.8%, and its largest is 3.71 Å². Its differences between related molecules are 38% off, and 10 of the 11 that are clearly not zero have the right sign. On those 13, BEB on G₀W₀'s levels is off by 22.7%, and misses the limits too. On 7 more (alcohols, oxides of nitrogen and C2H2), which are too few to judge, the two are off by 12.5% and 20.6%, or 16.1% and 19.5% with a rough value for SiMe4.", "The rates, and the cross sections away from the peak, aren't checked.", "On 240 measured photoelectron bands up to 20 eV, of 50 small closed-shell molecules with no metal (matched in order), G₀W₀ is off by a mean of 0.24 eV (1.6%) and at most 1.0 eV, which passes the limit of 3% that was set beforehand. On 58 measured first bands of closed shells, many with heavy atoms, G₀W₀ is off by a mean of 0.15 eV (1.3%) and at most 0.5 eV, which passes the limit of 3% that was set beforehand. Radicals' aren't checked.", "On 16 measured polarisabilities (of hydrides, halides, three metallocenes and OsO4), ωB97M-V is off by a mean of 0.31 Å³ (3.6%), which passes the limit of 6% that was set beforehand, as do its trends. It had no case like this one, so this counts as unchecked."], "vertical_ionisation_energy_eV": {"ωB97M-V": 8.69, "PBE0-D3(BJ)": 8.58, "r²SCAN-D4": 8.48, "B2GP-PLYP-D3(BJ)": 8.61, "CCSD(T)": 8.7}, "Hartree–Fock_orbitals_[binding_eV,kinetic_eV,electrons]": [[9.1, 24.9, 2, "moved to the ionisation energy"], [12.2, 50.4, 2], [12.4, 56.3, 2], [13.6, 41.1, 4], [15.6, 42.7, 2], [16.8, 37.0, 4], [17.2, 42.8, 2], [18.0, 37.6, 4], [22.9, 37.4, 2], [25.2, 41.6, 2], [26.4, 32.9, 2], [36.6, 70.7, 2], [37.6, 63.3, 2], [306.9, 436.0, 4], [560.1, 794.5, 4]], "BEB_cross_section_Å²": {"10 eV": 0.285, "12 eV": 0.714, "15 eV": 1.72, "20 eV": 3.98, "30 eV": 7.76, "50 eV": 11.1, "70 eV": 12.0, "100 eV": 11.9, "200 eV": 9.66, "500 eV": 5.77, "1000 eV": 3.52}, "its_peak": {"eV": 80, "Å²": 12.1}, "BEB_rate_coefficient_for_Maxwellian_electrons_m³_per_s": {"kT = 2 eV": {"value": 3.8e-16, "with_the_methods'_highest_and_lowest_ionisation_energies": [3.8e-16, 4.3e-16]}, "kT = 3 eV": {"value": 2.6e-15, "with_the_methods'_highest_and_lowest_ionisation_energies": [2.6e-15, 2.8e-15]}, "kT = 5 eV": {"value": 1.5e-14, "with_the_methods'_highest_and_lowest_ionisation_energies": [1.5e-14, 1.6e-14]}, "kT = 10 eV": {"value": 7.9e-14, "with_the_methods'_highest_and_lowest_ionisation_energies": [7.9e-14, 8.1e-14]}}, "on_G₀W₀'s_levels": {"G₀W₀_levels_[binding_eV,kinetic_eV,electrons,make-up]": [[8.7, 27.6, 2, "83% Se 4p"], [11.0, 57.7, 4, "74% O 2p"], [12.6, 42.9, 4, "40% O 2p, 21% H 1s"], [14.5, 47.2, 2, "42% O 2p, 22% C 2p"], [15.5, 34.0, 4, "48% C 2p, 25% H 1s"], [15.8, 39.6, 2, "39% O 2p, 33% C 2p"], [16.2, 33.2, 2, "37% C 2p, 32% O 2p"], [16.7, 41.4, 2, "44% O 2p, 28% C 2p"], [20.6, 40.5, 2, "25% Se 4s, 22% H 1s"], [22.6, 43.3, 2, "38% C 2s, 31% H 1s"], [23.5, 32.4, 2, "33% Se 4s, 27% O 2p"], [31.0, 71.0, 2, "68% O 2s"], [31.9, 61.6, 2, "61% O 2s"], [280.8, 435.6, 4, "99% C 1s", "DFT's"], [523.6, 793.9, 4, "100% O 1s", "DFT's"]], "BEB_cross_section_Å²": {"10 eV": 0.252, "12 eV": 0.803, "15 eV": 2.08, "20 eV": 4.88, "30 eV": 9.13, "50 eV": 12.8, "70 eV": 13.6, "100 eV": 13.4, "200 eV": 10.8, "500 eV": 6.39, "1000 eV": 3.89}, "its_peak": {"eV": 76, "Å²": 13.7}, "BEB_rate_coefficient_for_Maxwellian_electrons_m³_per_s": {"kT = 2 eV": 4.3e-16, "kT = 3 eV": 3.1e-15, "kT = 5 eV": 1.8e-14, "kT = 10 eV": 9.3e-14}, "agreement": "Its first level, at 8.75 eV, is 1% above ωB97M-V's vertical ionisation energy. Its peak is 13% above that on Hartree–Fock's levels, and its rate at kT = 3 eV is 17% above theirs."}, "in_ωB97M-V": {"dipole_moment_D": 0.54, "mean_polarisability_Å³": 9.49}, "atoms_in_ωB97X-D3(BJ)_Å": "Se 0.000 0.000 0.000; C 0.565 2.372 -1.172; O 1.130 1.116 -0.790; H 0.150 2.894 -0.306; H 1.378 2.960 -1.602; H -0.219 2.233 -1.922; C -0.271 -1.462 -2.261; O -0.941 -0.534 -1.406; H -0.979 -1.726 -3.048; H 0.617 -1.007 -2.707; H 0.021 -2.361 -1.710", "run_times": ["ωB97X-D3(BJ) relaxations of a neutral species, with its vibrations, and its single points in four functionals and with spin–orbit coupling, and its ions at that structure, its Hartree–Fock orbitals and its dipole in small fields, in PySCF (11 atoms): 530 s on 4 vCPUs (AMD EPYC).", "ωB97X-D3(BJ) single points of a neutral and its cation, with the neutral's Hartree–Fock orbitals and G0W0 levels, in PySCF (11 atoms): 64 s on 4 vCPUs (AMD EPYC)."]}